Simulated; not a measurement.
{"formula": "Mn3Al2Si3O12", "space_group": "Ia-3d", "property": "the elastic constants, and the bulk, shear and Young's moduli", "method": {"name": "small strains, starting from the crystal as relaxed in vdW-DF-cx", "program": "VASP 6.6.1", "run_in": "vdW-DF-cx", "as_run": ["VASP strained the relaxed crystal, in vdW-DF-cx."], "in_general": "The cell is strained slightly along each independent direction, its atoms are relaxed, and the elastic constants are read from the stresses, in the ground state's own method and magnetic order. The moduli are Hill's means for a dense polycrystal at 0 K. They say how a perfect crystal gives at first, and nothing of when it yields or breaks. Our DFT code, VASP or ABINIT gives the forces and stresses, and our own scripts fit the constants to them. Outside our DFT code they also relax the atoms, and they correct VASP's stress for its cutoff."}, "notes": ["VASP strained the relaxed crystal, in vdW-DF-cx."], "values": {"bulk_modulus_in_GPa": 168, "shear_modulus_in_GPa": 84, "Young's_modulus_in_GPa": 217}, "structure": {"cell": {"a": 11.636}, "sites": [["Mn", "24c", 0.125, 0, 0.25], ["Al", "16a", 0, 0, 0], ["Si", "24d", 0.375, 0, 0.25], ["O", "96h", 0.0345, 0.0487, 0.6522]], "relaxed_in": "vdW-DF-cx", "starting_structure": "a measured one from the Crystallography Open Database"}, "notes_on_the_results": {"notes": ["Elastic constants in GPa (atoms relaxed under strains of about 1%, averaged over magnetic domains): C₁₁ = 286, C₁₂ = 108, C₄₄ = 81.5.", "A polycrystal, by Hill's mean: bulk modulus 168 GPa, shear modulus 84.5 GPa, Young's modulus 217 GPa, Poisson's ratio 0.28."]}, "run_times": {"this_calculation": ["The learned potential PET-OMat, finite-difference Hessian to precondition DFT's relaxation, 5 runs (80 atoms): 36 to 87 s each on 4 vCPUs (AMD EPYC), summing to 5.0 min.", "VASP, vdW-DF-cx relaxation in a fixed cell for the elastic constants, 5 runs (80 atoms, 3×3×3 k-mesh, spin-polarised): from 38 min (3 steps) to 3.6 h (4 steps) on 32 vCPUs, summing to 8.7 h.", "Together these used 279 vCPU-hours."]}}